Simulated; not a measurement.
{"formula": "IrB", "space_group": "Cmcm", "property": "relaxed structure and formation energy", "method": {"name": "r²SCAN", "program": "our DFT code", "known_error": "On alloys and other crystals with few anions or none in our tests, it missed measured formation enthalpies by 0.05 eV per atom and volumes by 1.5% on average. Its competing phases and elements may have used one too. Put on one zero, their energies agreed within 0.13 meV per atom in nine of ten, but about one magnetic run in fifty ended in another state."}, "notes": ["A learned potential took the relaxation's first steps, and DFT finished it. No distortion of lower symmetry was looked for, except any that an order of spins or orbitals brings, so the crystal may be unstable against one.", "The values with spin–orbit coupling rest on a further run, with no atom moved. All the others leave it out. In our tests on six compounds, our DFT code and VASP differed by 0.01 eV per atom on average in the coupling's effect on the formation energy.", "The hull is built from a list of measured and predicted phases of these elements, in the same method. Most of those were relaxed by a learned potential and then loosely by DFT, which in a few left the potential's cell as it was.", "In our tests the cohesive energies of 22 transition metals missed by 0.4 eV per atom on average, and a compound carries its elements' errors in proportion.", "The states at the Fermi level are averaged over about 0.1 eV.", "The formation energy is relative to fcc Ir and α-rhombohedral B."], "caution": "Some of these results are doubtful; see the notes after them.", "structure": {"cell": {"a": 3.984, "b": 5.853, "c": 3.944}, "sites": [["Ir", "4c", 0, 0.2466, 0.25], ["B", "4c", 0, 0.6057, 0.25]], "relaxed_in": "r²SCAN", "before_relaxation": {"source": "a guess, made by putting other elements into another crystal's structure, and relaxing or resizing it with learned potentials", "space_group": "Pnma", "cell": {"a": 5.917, "b": 3.906, "c": 3.98}, "sites": [["Ir", "4c", 0.247, 0.25, 0.0319], ["B", "4c", 0.1019, 0.25, 0.5344]]}}, "values": {"formation_energy_eV_per_atom": -0.26, "energy_above_hull_meV_per_atom": 0, "cohesive_energy_eV_per_atom": 6.92, "band_gap_eV": 0.0, "states_at_fermi_level_per_eV_per_atom": 0.11, "unenhanced_sommerfeld_coefficient_mJ_per_K2_per_mol_of_atoms": 0.25, "density_g_per_cm3": 14.66, "volume_Å3_per_atom": 11.5, "magnetic_order": "none", "formation_energy_with_spin_orbit_eV_per_atom": -0.232, "band_gap_with_spin_orbit_eV": 0.0, "states_at_fermi_level_with_spin_orbit_per_eV_per_atom": 0.11, "dimensions_of_bonding": 3, "is_polar": false, "nearest_neighbours_Å": {"Ir–B": 2.1}, "neighbours": {"Ir": "5 B (1 at 2.10, 2 at 2.15 and 2 at 2.16 Å) and 4 Ir at 2.80 Å", "B": "5 Ir (1 at 2.10, 2 at 2.15 and 2 at 2.16 Å) and 2 B at 2.33 Å"}, "lowest_mixture_of_other_formulas": [{"formula": "Ir4B5", "space_group": "P2_1/m", "share_of_atoms": 0.562, "formation_energy_eV_per_atom": -0.238, "structure_is_from": "our own calculations"}, {"formula": "Ir4B3", "space_group": "Fmm2", "share_of_atoms": 0.438, "formation_energy_eV_per_atom": -0.26, "structure_is_from": "our own calculations"}], "energy_above_that_mixture_meV_per_atom": -12}, "notes_on_the_results": {"notes": ["The crystal's relaxation began in space group Pnma with 8 atoms in the primitive cell, and ended within 0.03 Å of the higher symmetry of space group Cmcm.", "Learned potentials relaxed some other structures of this formula and put them higher, and DFT didn't calculate them, so one may still be lower.", "No lower state came from starting with parallel spins.", "Its electrons could fill whole bands, but these overlap the next by at least 1.57 eV."]}, "run_times": {"relaxation_and_ground_state": ["The learned potential PET-MAD, first guess at the structure, which DFT may not use (8 atoms): 11 s on 4 vCPUs (Intel Xeon).", "Our DFT code, r²SCAN single point, 8 runs: from 4 s (8 atoms, 350 k-points, light settings) to 12 s (8 atoms, 350 k-points, spin-polarised, light settings) on 4 vCPUs (AMD EPYC), summing to 60 s.", "Our DFT code, r²SCAN relaxation, 4 runs: from 7 s (8 atoms, 392 k-points, 7 steps) to 13 s (4 atoms, 4,608 k-points, 6 steps) on 16 vCPUs (AMD EPYC), summing to 38 s.", "Our DFT code, r²SCAN relaxation (4 atoms, 896 k-points, 3 steps): 10 s on 4 vCPUs (AMD EPYC).", "Our DFT code, r²SCAN single point with band energies (4 atoms, 1,000 k-points, bands at 701 k-points): 9 s on 4 vCPUs (AMD EPYC).", "Our DFT code, r²SCAN single point with density of states (4 atoms, 3,072 k-points): 11 s on 4 vCPUs (AMD EPYC).", "Our DFT code, r²SCAN+SOC single point with density of states (4 atoms, 3,072 k-points): 12 s on 16 vCPUs (AMD EPYC).", "Together these used 20 vCPU-minutes."]}}